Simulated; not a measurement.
{"formula": "La3NbO7", "space_group": "Pnma", "property": "relaxed structure and formation energy", "method": {"name": "r²SCAN", "program": "dft", "known_error": "On oxides and halides in our tests, it missed measured formation enthalpies by 0.07 eV per atom and volumes by 1% on average. Its competing phases and elements may have used one too. Put on one zero, their energies agreed within 0.13 meV per atom in nine of ten, but about one magnetic run in fifty ended in another state."}, "notes": ["A learned potential took the relaxation's first steps, and DFT finished it. No distortion of lower symmetry was looked for, except any that an order of spins or orbitals brings, so the crystal may be unstable against one.", "The hull is built from a list of measured and predicted phases of these elements, in the same method. Most of those were relaxed by a learned potential and then loosely by DFT, which in a few left the potential's cell as it was.", "In our tests the cohesive energies of 22 transition metals missed by 0.4 eV per atom on average, and a compound carries its elements' errors in proportion.", "A label such as La1 counts that element's sites, in the structure's order.", "The formation energy is relative to double hcp La, bcc Nb and O₂ molecules.", "In a wide-gap oxide of Ti, V, Nb, Ta, Mo or W, the gap in r²SCAN is typically 0 to 15% below the measured edge of absorption, by our tests."], "structure": {"cell": {"a": 7.763, "b": 11.172, "c": 7.681}, "sites": [["La", "4c", 0.0077, 0.25, 0.2191], ["La", "8d", 0.2491, 0.524, 0.0488], ["Nb", "4c", 0.506, 0.25, 0.752], ["O", "4c", 0.246, 0.25, 0.6804], ["O", "8d", 0.0332, 0.1291, 0.9472], ["O", "8d", 0.0399, 0.6189, 0.4108], ["O", "8d", 0.2534, 0.1187, 0.2745]], "relaxed_in": "r²SCAN", "before_relaxation": {"source": "a measured one from the Crystallography Open Database", "space_group": "Pnma", "cell": {"a": 7.747, "b": 11.149, "c": 7.611}, "sites": [["La", "4c", 0.0016, 0.25, 0.2332], ["La", "8d", 0.2494, 0.5241, 0.0506], ["Nb", "4c", 0.4889, 0.25, 0.7516], ["O", "4c", 0.2487, 0.25, 0.6814], ["O", "8d", 0.0363, 0.1264, 0.9392], ["O", "8d", 0.04, 0.6232, 0.4233], ["O", "8d", 0.2491, 0.1189, 0.2758]]}}, "values": {"formation_energy_eV_per_atom": -3.578, "energy_above_hull_meV_per_atom": 0, "cohesive_energy_eV_per_atom": 7.04, "band_gap_eV": 3.46, "gap_is_direct": true, "least_direct_gap_eV": 3.46, "density_g_per_cm3": 6.2, "volume_Å3_per_atom": 15.14, "magnetic_order": "none", "dimensions_of_bonding": 3, "is_polar": false, "nearest_neighbours_Å": {"Nb–O": 1.93, "La–O": 2.36}, "neighbours": {"La1": "8 O (6 at 2.44 to 2.50 and 2 at 3.22 Å) [distorted LaO₈ cube; 1 more O at 3.68 Å]", "La2": "7 O at 2.36 to 2.72 Å [distorted LaO₇ pentagonal bipyramid; 1 more O at 3.39 Å]", "Nb": "6 O at 1.93 to 2.09 Å [NbO₆ octahedron, angles 82 to 98°]", "O1": "2 Nb at 1.93 and 2.09 Å (149° apart) and 2 La at 2.72 Å", "O2": "1 Nb at 2.05 Å and 3 La (1 at 2.49, 1 at 2.50 and 1 at 2.52 Å)", "O3": "1 Nb at 1.94 Å and 3 La (1 at 2.51, 1 at 2.52 and 1 at 3.22 Å)", "O4": "4 La (2 at 2.36, 1 at 2.44 and 1 at 2.46 Å)"}, "shortest_distances_of_other_pairs_Å": {"La–Nb": 3.51, "La–La": 3.82, "Nb–Nb": 3.88}, "lowest_mixture_of_other_formulas": [{"formula": "LaNbO4", "space_group": "C2/c", "share_of_atoms": 0.545, "formation_energy_eV_per_atom": -3.424, "structure_is_from": "the Materials Project"}, {"formula": "La2O3", "space_group": "P-3m1", "share_of_atoms": 0.455, "formation_energy_eV_per_atom": -3.683, "structure_is_from": "the Materials Project"}], "energy_above_that_mixture_meV_per_atom": -36}, "measured": ["Measured at an unlisted temperature: a = 7.747 Å, b = 11.149 Å and c = 7.611 Å (Kahn-Harari et al., Journal of Solid State Chemistry, 1995; COD 1001651). The relaxed volume is 1.3% larger. In the measured cell, the relaxed fractional coordinates put every atom within 0.14 Å of its measured place.", "Measured on La3NbO7 (phase not stated): band gap 3.9 eV (powder).", "Measured: volume 14.94 Å³/atom (diffraction)."], "notes_on_the_results": {"notes": ["Through its 8 O, La1 shares edges with 10 La and 2 Nb. Through its 7 O, La2 shares edges with 6 La and 2 Nb, and corners with 3 La and 2 Nb. Through its 6 O, Nb shares edges with 6 La, and corners with 4 La and 2 Nb (Nb–O–Nb 149°).", "Another structure of this formula, one from the Materials Project in space group Cmcm, lies 3 meV per atom above the crystal, which counts as a tie, and has nearly the same volume.", "The relaxed crystal is itself among the listed phases, one from the Materials Project, and the Materials Project or the COD lists a sample in its space group.", "No moments survive from a start with parallel spins.", "The band gap is direct, at Γ."]}, "run_times": {"relaxation_and_ground_state": ["The learned potential PET-MAD, first guess at the structure, which DFT may not use (44 atoms): 15 s on 4 vCPUs (Intel Xeon).", "r²SCAN single point, 2 runs (44 atoms): 20 s (18 k-points, spin-polarised) and 20 s (72 k-points) on 16 vCPUs (AMD EPYC).", "r²SCAN relaxation (44 atoms, 18 k-points, 7 steps): 15 s on 16 vCPUs (AMD EPYC).", "r²SCAN single point with band energies, 2 runs (44 atoms, 18 k-points): 13 s (bands at 10 k-points) and 41 s (bands at 54 k-points) on 16 vCPUs (AMD EPYC).", "Together these used 30 vCPU-minutes."]}}